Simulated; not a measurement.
{"formula": "MgTaCo2", "space_group": "Fm-3m", "property": "plasma frequency and Fermi velocity", "method": {"name": "r²SCAN", "program": "The DFT code and BoltzTraP2 26.3.1", "known_error": "In our tests on 28 metals, its plasma frequencies missed the measured ones by 13% in the median and were mostly too high, most of all in the magnets Fe and FeSn, at 1.7 and 2.6 times the measured."}, "notes": ["BoltzTraP2 interpolated the bands from 189 irreducible k-points. The sums over the Fermi surface are at 300 K, without spin–orbit coupling, averaged over magnetic domains. The plasma frequency is Drude's, unscreened. All electrons are taken to have one mean free path λ, which isn't calculated. Correlations that make electrons heavier are left out.", "These are the figures of the magnetic order that is given, and can change much with that order.", "The remaining notes are on the crystal's structure and ground state.", "r²SCAN puts the magnetic metals Cr, Fe and Co too low in energy beside many of their compounds, so one that has been made can seem unstable, most of all where that element is among its competing phases.", "r²SCAN can give a metal moments that are too large, or that the real one lacks, and can choose the wrong order."], "caution": "The crystal's structure or ground state is in some doubt; see the notes after the results.", "values": {"plasma_frequency_eV": 3.86, "rms_fermi_velocity_1e5_m_per_s": 5.35, "resistivity_times_mean_free_path_1e-16_ohm_m2": 18.2}, "structure": {"cell": {"a": 6.036}, "sites": [["Mg", "4a", 0, 0, 0], ["Ta", "4b", 0.5, 0.5, 0.5], ["Co", "8c", 0.25, 0.25, 0.25]], "relaxed_in": "r²SCAN", "starting_structure": "a calculated one from the Alexandria database"}, "ground_state": {"method": "r²SCAN", "program": "dft", "energy_above_hull_meV_per_atom": 13, "magnetic_order": "antiferromagnetic"}, "notes_on_the_results": {"notes": ["On their own k-mesh, these sums have 0.27 states per eV and atom at the Fermi level.", "The remaining notes are on the crystal's structure and ground state.", "In its magnetic order, a distortion strains the crystal by up to 2.1%, which is averaged out in the structure that is given."]}, "run_times": {"this_property": ["r²SCAN single point with band energies, 3 runs (8 atoms, 768 k-points, spin-polarised): from 8 s (bands at 75 k-points) to 26 s (bands at 320 k-points) on 16 vCPUs, summing to 48 s.", "BoltzTraP2, band interpolation and Boltzmann transport, 2 runs (8 atoms, 10 bands): 5 s (75 irreducible k-points) and 5 s (189 irreducible k-points) on 4 vCPUs (AMD EPYC).", "Together these used 13 vCPU-minutes."]}}